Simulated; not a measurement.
{"formula": "EuO", "space_group": "Fm-3m", "property": "an error bar on a formation energy", "method": {"name": "BEEF-vdW's ensemble, starting from the crystal as relaxed in r²SCAN", "program": "VASP 6.6.1", "settings": {"compare": "elements"}, "run_in": "BEEF-vdW", "as_run": ["Energies in BEEF-vdW, by VASP. Each spread is one standard deviation over its ensemble of functionals, with the structures and densities held.", "The crystal was relaxed again in BEEF-vdW, from its ground state's magnetic order, and its volume grew by 5.1%."], "by_quantity": ["formation energy: BEEF-vdW, with its ensemble's spread"], "in_general": "The crystal, its elements and competing phases are relaxed in BEEF-vdW, a trained functional with an ensemble of variants (Wellendorff et al., 2012). Of our 124 nonmagnetic compounds, 65% had a measured enthalpy within one spread. BEEF-vdW's formation enthalpies were 0.18 eV per atom too shallow for insulators, 0.12 for carbides, nitrides and borides, and about right for intermetallics. The spread misses errors that all variants share, as in NiO. VASP gives the energies, their parts, forces and stresses, and ASE makes the ensemble's members from the parts. Our own scripts step the structures to their minima, take differences between phases, and work out the members' spread and shares.", "caveats": ["The ground state's runs didn't search the filling of the open d or f shell, so a state of lower energy, perhaps with a gap, may have been missed."]}, "notes": ["Energies in BEEF-vdW, by VASP. Each spread is one standard deviation over its ensemble of functionals, with the structures and densities held.", "It wasn't set against any competing phase.", "All the ensemble's functionals are GGAs, so its spread leaves out what a U or exact exchange would do to d or f electrons with moments. Our 124 test compounds had no moments."], "structure": {"cell": {"a": 5.047}, "sites": [["Eu", "4a", 0, 0, 0], ["O", "4b", 0.5, 0.5, 0.5]], "relaxed_in": "r²SCAN", "starting_structure": "a measured one from the Crystallography Open Database"}, "values": {"formation_energy_in_BEEF-vdW_in_eV_per_atom": -2.805, "spread_of_the_formation_energy_over_BEEF-vdW's_ensemble_in_eV_per_atom": 0.311}, "notes_on_the_results": {"notes": ["The crystal was relaxed again in BEEF-vdW, from its ground state's magnetic order, and its volume grew by 5.1%.", "Formation energy: −2.805 eV per atom, with a spread of 0.311, from distorted bcc Eu (space group Cmme, antiferromagnetic in BEEF-vdW) and O₂ molecules."], "on_the_method": {"uncertainty_of_the_calculation": {"formation energy": "0.31 eV per atom"}}}, "run_times": {"this_calculation": ["VASP, BEEF-vdW single point (2 atoms, 5×5×5 k-mesh, spin-polarised, light settings): 19 s on 16 vCPUs (Intel Xeon).", "The learned potential PET-OMat, finite-difference Hessian to precondition DFT's relaxation, 2 runs (2 atoms): 9 to 10 s each on 4 vCPUs (AMD EPYC).", "VASP, BEEF-vdW relaxation, 2 runs (2 atoms, spin-polarised, 3 steps): 67 s (11×11×11 k-mesh) and 3.4 min (15×15×15 k-mesh) on 16 vCPUs (AMD EPYC).", "VASP, BEEF-vdW single point with its error ensemble, 3 runs (spin-polarised): from 63 s (2 atoms, 15×15×15 k-mesh) to 6.0 min (4 atoms, 576 k-points) on 16 vCPUs, summing to 11 min.", "Together these used 4.4 vCPU-hours."]}}